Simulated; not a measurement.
{"formula": "SrCuScS3", "space_group": "Cmcm", "property": "point defect", "of": {"defect": "Zr on Sc's site"}, "method": {"name": "HSE06 supercell at one k-point, with the atoms held where r²SCAN left them after a search in PBEsol, and corrected for its size", "program": "VASP 6.6.1, with our DFT code for the band gap and the permittivities, and pydefect 0.10.1 for the correction"}, "notes": ["Charges from +1 to −1 were calculated, in a supercell of 60 atoms whose images lie 9.7 Å apart. There, at one mean-value k-point, away from Γ, VASP relaxed ten defect structures with PBEsol, and then, with r²SCAN, the best at each charge that the defect held. A relaxation stops, often at its first step in the second functional, once it is predicted to gain under 4 meV more in the first or 8 meV in the second, and that gain is counted. One that runs out of steps may have up to 50 meV left. The size correction (after Kumagai and Oba) uses a static permittivity of 13 to 21 by axis.", "Only the nearest neighbours are listed, so longer bonds may be left out.", "The remaining notes are on the crystal's structure and ground state.", "r²SCAN puts Cu's and Ag's filled d levels too high, so such a compound's gap is typically 0.6 to 1.1 eV too narrow, and can close."], "caution": "Some of these results are doubtful; see the notes after them.", "values": {"host_band_gap_eV": 1.89, "stable_charges": [1, 0], "further_charges_may_be_stable": true, "transition_levels": [{"charges": "+1/0", "above_valence_band_eV": null, "below_conduction_band_eV": null}]}, "structure": {"cell": {"a": 3.827, "b": 12.906, "c": 9.744}, "sites": [["Sr", "4c", 0, 0.2522, 0.25], ["Cu", "4c", 0, 0.5292, 0.25], ["Sc", "4a", 0, 0, 0], ["S", "4c", 0, 0.9275, 0.25], ["S", "8f", 0, 0.3679, 0.5587]], "relaxed_in": "r²SCAN", "starting_structure": "a calculated one, made by putting other elements into a structure from the Materials Project or the Crystallography Open Database and relaxing it with the learned potential PET-OMat"}, "ground_state": {"method": "r²SCAN", "program": "our DFT code", "energy_above_hull_meV_per_atom": 0, "magnetic_order": "none"}, "notes_on_the_results": {"notes": ["VASP then ran HSE06 on three of the defect's structures and on the perfect cell, with the atoms held. Those are the states that were stable in r²SCAN or might become so, with any other spin that lay lowest in PBEsol but that neither of the two could hold, and the hybrid hasn't tested any other charge. The valence-band top is the perfect cell's highest level, moved by r²SCAN's step from its k-point to the true top, and the gap of 1.9 eV is HSE06's by our DFT code.", "As the Fermi level rises through the gap, the defect's charge goes from +1 to 0. (+1/0) isn't settled: at a charge of 0, the study in r²SCAN, with self-interaction taken out, traps its electron, and the hybrid binds it less than that study does, and by under 0.6 eV if at all, on a structure from that study. It isn't known whether the defect can turn negative.", "Counting from the valence-band top, the study from r²SCAN's energies, in the same gap, has (+1/0) at 1.56 eV. That study's energy at a charge of 0 isn't plain r²SCAN's, whose self-interaction tends to spread a carrier. The trapped electron's energy is taken from its orbital, as calculated in the same structure without that carrier.", "At a charge of +1, it has 6 S at 2.59 Å and 4 Cu at 3.10 Å, where Sc had 6 S at 2.62 Å and 4 Cu at 3.12 Å.", "With self-interaction taken out, the study in r²SCAN traps an electron 0.33 eV from the conduction-band bottom, at a charge of 0. Methods can differ by half an eV or more on such a carrier, even on one structure.", "Where Zr has a partly filled d or f shell, its levels are less sure, since its structures and spins come from semilocal functionals, and a hybrid too can misplace such a shell. At a charge of −1 the extra electrons spread widely from each of the search's usual starting structures that settled in PBEsol, whose conduction band lies too low. So four distorted starting structures were relaxed again at a k-point where that band lies 0.33 eV higher. None gave a settled structure with those electrons localised in the gap. A DX centre isn't ruled out.", "These further numbers aren't settled. A state at a charge of 0 isn't counted, since a carrier is bound less than in r²SCAN with its self-interaction taken out. If it is counted, then by HSE06's own states, at +1 and 0, (+1/0) lies 0.28 eV below the conduction-band bottom.", "No starting structure put a second electron into the first one's distortion, so a state with two may lie lower than any here, which would deepen its level or add one."], "on_the_method": {"known_error": "Twenty donors' levels were 0.13 eV from measured ones on average, but the eight deeper than 0.1 eV were 0.3 off and the worst 1.2."}}, "run_times": {"this_property": ["Our DFT code, r²SCAN single point (12 atoms, 48 k-points): 9 s on 4 vCPUs (Intel Xeon).", "Our DFT code, HSE06 single point with band energies (12 atoms, 96 k-points, bands at 1 k-point): 73 s on 16 vCPUs (AMD EPYC).", "Our DFT code, r²SCAN single point with band energies (12 atoms, 96 k-points, bands at 4 k-points): 16 s on 4 vCPUs (Intel Xeon).", "Our DFT code, r²SCAN DFPT Γ-point phonons, permittivity and Born charges with their ground state (12 atoms, 96 k-points, further k-points of its own for the field's response): 53 s on 16 vCPUs (AMD EPYC).", "pydefect, finite-size charge corrections, 15 runs: 2 to 4 s each on 4 vCPUs, summing to 45 s.", "Its runs, timed or not, include those on the perfect crystal, and the semilocal search for the defect's structures."]}}